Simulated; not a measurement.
{"formula": "LaAl3Si2", "space_group": "P6/mmm", "property": "plasma frequency and Fermi velocity", "method": {"name": "r²SCAN", "program": "The DFT code and BoltzTraP2 26.3.1", "known_error": "In our tests on 28 metals, its plasma frequencies missed the measured ones by 13% in the median and were mostly too high, most of all in the magnets Fe and FeSn, at 1.7 and 2.6 times the measured."}, "notes": ["BoltzTraP2 interpolated the bands from 952 irreducible k-points. The sums over the Fermi surface are at 300 K, without spin–orbit coupling. The plasma frequency is Drude's, unscreened. All electrons are taken to have one mean free path λ, which isn't calculated. Correlations that make electrons heavier are left out."], "values": {"plasma_frequency_eV": 6.05, "rms_fermi_velocity_1e5_m_per_s": 7.48, "resistivity_times_mean_free_path_1e-16_ohm_m2": 11.0, "lowest_plasma_frequency_eV": 5.05, "highest_plasma_frequency_eV": 7.67, "resistivity_times_mean_free_path_along_best_axis_1e-16_ohm_m2": 7.47, "resistivity_times_mean_free_path_along_worst_axis_1e-16_ohm_m2": 14.5}, "structure": {"cell": {"a": 5.697, "c": 4.02}, "sites": [["La", "1a", 0, 0, 0], ["Al", "3g", 0.5, 0, 0.5], ["Si", "2c", "1/3", "2/3", 0]], "relaxed_in": "r²SCAN", "starting_structure": "a calculated one from the Alexandria database"}, "ground_state": {"method": "r²SCAN", "program": "dft", "energy_above_hull_meV_per_atom": 122, "magnetic_order": "none"}, "notes_on_the_results": {"notes": ["The plasma frequency is 5.05 eV in the ab plane and 7.67 along c, with a root mean square of 6.05. On their own k-mesh, these sums have 0.47 states per eV and atom at the Fermi level.", "The resistivity times λ is 14.5 × 10⁻¹⁶ Ω m² in the ab plane and 7.47 along c, with a harmonic mean of 11.0."]}, "run_times": {"this_property": ["r²SCAN single point with band energies, 2 runs (6 atoms, 490 k-points): 4 s (bands at 70 k-points) and 5 s (bands at 171 k-points) on 4 vCPUs (AMD EPYC).", "r²SCAN single point with band energies, 5 runs (6 atoms, 490 k-points): from 3 s (bands at 320 k-points) to 4 s (bands at 952 k-points) on 16 vCPUs, summing to 17 s.", "BoltzTraP2, band interpolation and Boltzmann transport, 4 runs (6 atoms, 4 bands): from 10 s (70 irreducible k-points) to 15 s (952 irreducible k-points) on 4 vCPUs (Intel Xeon), summing to 47 s.", "Together these used 8.3 vCPU-minutes."]}}